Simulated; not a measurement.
{"formula": "YFe5B2", "space_group": "Immm", "property": "relaxed structure and formation energy", "method": {"name": "r²SCAN", "program": "dft", "known_error": "On magnetic metals in our tests, it missed measured formation enthalpies by 0.08 eV per atom and volumes by 2% on average. Its competing phases and elements may have used any of our builds. Put on one zero, their energies agreed within 0.13 meV per atom in nine of ten, but about one magnetic run in fifty ended in another state."}, "notes": ["A learned potential took the relaxation's first steps, and DFT finished it. No distortion of lower symmetry was looked for, except any that an order of spins or orbitals brings, so the crystal may be unstable against one.", "The hull is built from a list of measured and predicted phases of these elements, in the same method. Most of those were relaxed by a learned potential and then loosely by DFT, which in a few left the potential's cell as it was.", "In our tests the cohesive energies of 22 transition metals missed by 0.4 eV per atom on average, and a compound carries its elements' errors in proportion.", "The states at the Fermi level are averaged over about 0.1 eV.", "A label such as Fe1 counts that element's sites, in the structure's order.", "The formation energy is relative to hcp Y (ferromagnetic in r²SCAN, unlike the real metal; the moments lower that metal by about 40 meV per Y atom), ferromagnetic bcc Fe and α-rhombohedral B.", "Our list of phases has no other structure of this formula, so none was compared.", "r²SCAN puts the magnetic metals Cr, Fe and Co too low in energy beside many of their compounds, so one that has been made can seem unstable, most of all where that element is among its competing phases. In our tests, the formation energies of CoSb, Co₂P, Zr₂Co, HfCo₂, FeGe, FeSi and Cr₃Si lay about 0.1 to 0.2 eV per atom above measured ones, but those of Pt's alloys with Cr or Fe (CrPt₃, FePt, FePt₃ and Fe₃Pt) lay about as far below.", "r²SCAN can give a metal moments that are too large, or that the real one lacks, and can choose the wrong order."], "values": {"formation_energy_eV_per_atom": -0.216, "energy_above_hull_meV_per_atom": 27, "cohesive_energy_eV_per_atom": 5.19, "band_gap_eV": 0.0, "states_at_fermi_level_per_eV_per_atom": 0.37, "unenhanced_sommerfeld_coefficient_mJ_per_K2_per_mol_of_atoms": 0.88, "density_g_per_cm3": 6.87, "volume_Å3_per_atom": 11.77, "magnetic_order": "ferromagnetic", "kind_of_order_is_decided_in_this_method": true, "net_moment_μB_per_formula_unit": 10.62, "dimensions_of_bonding": 3, "is_polar": false, "nearest_neighbours_Å": {"Fe–B": 2.17, "Y–B": 2.73}, "neighbours": {"Y": "4 B at 2.73 Å, 14 Fe (8 at 3.00, 4 at 3.19 and 2 at 3.30 Å) and 2 Y at 3.28 Å", "Fe1": "2 B at 2.17 Å (180° apart), 8 Fe at 2.48 Å and 2 Y at 3.30 Å [2 more Fe at 3.28 Å]", "Fe2": "3 B (2 at 2.18 and 1 at 2.23 Å), 6 Fe (5 at 2.41 to 2.48 and 1 at 2.81 Å) and 3 Y (2 at 3.00 and 1 at 3.19 Å)", "B": "7 Fe (1 at 2.17, 4 at 2.18 and 2 at 2.23 Å) and 2 Y at 2.73 Å"}, "lowest_mixture_of_other_formulas": [{"formula": "Fe", "share_of_atoms": 0.406}, {"formula": "Y2B5", "space_group": "P2_1/c", "share_of_atoms": 0.328, "formation_energy_eV_per_atom": -0.668, "structure_is_by_analogy": true}, {"formula": "Y2Fe14B", "space_group": "P4_2/mnm", "share_of_atoms": 0.266, "formation_energy_eV_per_atom": -0.089, "structure_is_from": "the Materials Project"}], "energy_above_that_mixture_meV_per_atom": 27}, "structure": {"cell": {"a": 3.275, "b": 6.608, "c": 8.703}, "sites": [["Y", "2a", 0, 0, 0], ["Fe", "2d", 0.5, 0, 0.5], ["Fe", "8l", 0, 0.1843, 0.3385], ["B", "4j", 0.5, 0, 0.2504]], "relaxed_in": "r²SCAN", "before_relaxation": {"source": "a calculated one from the Alexandria database", "space_group": "Immm", "cell": {"a": 3.264, "b": 6.58, "c": 8.683}, "sites": [["Y", "2a", 0, 0, 0], ["Fe", "2d", 0.5, 0, 0.5], ["Fe", "8l", 0, 0.1855, 0.3391], ["B", "4j", 0.5, 0, 0.2536]]}}, "notes_on_the_results": {"notes": ["The relaxed crystal is itself among the listed phases, one from Alexandria."]}, "run_times": {"relaxation_and_ground_state": ["The learned potential PET-OMat, first guess at the structure, which DFT may not use (8 atoms): 9 s on 4 vCPUs (Intel Xeon).", "r²SCAN single point, 12 runs (8 atoms): from 7 s (135 k-points, spin-polarised) to 59 s (576 k-points, spin-polarised, light settings) on 4 vCPUs (Intel Xeon), summing to 6.0 min.", "r²SCAN single point, 12 runs (spin-polarised): from 11 s (8 atoms, 1,152 k-points) to 54 s (32 atoms, 144 k-points, light settings) on 16 vCPUs (Intel Xeon), summing to 5.3 min.", "r²SCAN relaxation, 4 runs (spin-polarised): from 11 s (8 atoms, 432 k-points, 6 steps) to 26 s (16 atoms, 216 k-points, 3 steps) on 16 vCPUs (Intel Xeon), summing to 81 s.", "r²SCAN single point with band energies (8 atoms, 1,152 k-points, bands at 356 k-points, spin-polarised): 46 s on 16 vCPUs (Intel Xeon).", "Together these used 2.4 vCPU-hours."]}}